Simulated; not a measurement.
{"formula": "Ac2NiOsO8", "space_group": "P-1", "property": "band gap", "method": {"name": "HSE06, without phonons or spin–orbit coupling, but for the values that name the coupling", "program": "dft", "known_error": "In our tests on 44 magnetic insulators of 3d metals, HSE06 missed the measured gap, mostly an edge of absorption, by 0.7 eV on average, and was usually too wide."}, "notes": ["Whether the gap is direct is judged in the zone of the magnetic cell, which is twice as large as the crystal's primitive cell and folds its bands.", "HSE06 can hold up moments and open a false gap in a compound that is really a metal, as many with one d electron or a mixed valence are.", "That is with the moments along c, and is only an estimate, since a magnet's band edges may be other states in the two methods.", "The remaining notes are on the crystal's structure and ground state.", "r²SCAN+U can choose the wrong magnetic order, or give one to a crystal that really has none."], "structure": {"cell": {"a": 4.38, "b": 5.393, "c": 7.198, "alpha": 83.55, "beta": 87.02, "gamma": 83.4}, "sites": [["Ni", "1a", 0, 0, 0], ["Ac", "2i", 0.3045, 0.4809, 0.7612], ["Os", "1b", 0, 0, 0.5], ["O", "2i", 0.1896, 0.0156, 0.7302], ["O", "2i", 0.2043, 0.6808, 0.0566], ["O", "2i", 0.2125, 0.2476, 0.3773], ["O", "2i", 0.2962, 0.7514, 0.4413]], "relaxed_in": "r²SCAN+U (U = 2.4 eV on Ni)", "starting_structure": "a calculated one from the Alexandria database"}, "values": {"band_gap_eV": 1.13, "gap_type": "indirect", "least_direct_gap_eV": 1.17, "band_gap_with_spin_orbit_eV": 1.08, "sizes_of_the_largest_moments_within_atomic_spheres_μB": {"Ni": 1.55}}, "ground_state": {"method": "r²SCAN+U", "program": "dft", "energy_above_hull_meV_per_atom": 77, "band_gap_eV": 0.58, "band_gap_with_spin_orbit_eV": 0.53, "magnetic_order": "antiferromagnetic"}, "notes_on_the_results": {"notes": ["The gap with spin–orbit coupling is HSE06's, less the 0.05 eV that the coupling takes from the gap in r²SCAN+U on this structure."]}, "run_times": {"this_property": ["HSE06 single point with band energies (24 atoms, 12 k-points, bands at 7 k-points, spin-polarised): 2.0 min on 32 vCPUs (Intel Xeon)."]}}